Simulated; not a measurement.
{"formula": "AsI3", "space_group": "R-3", "property": "an insulator's quasiparticle gap, as photoemission measures it", "method": {"name": "G₀W₀, starting from the crystal as relaxed in r²SCAN+rVV10", "program": "dft", "settings": {"start": "PBE"}, "as_run": ["G₀W₀ from PBE, by the DFT code, on the structure that r²SCAN+rVV10 relaxed in the DFT code, with the screening's full dependence on frequency and without spin–orbit coupling or phonons."], "by_quantity": ["band gap, least direct gap: G₀W₀ from PBE"], "in_general": "One step of many-body perturbation theory corrects a starting functional's band edges for screened exchange and correlation. Excitons, phonons and spin–orbit coupling, which usually lower absorption edges, are left out. Started from r²SCAN it averaged 0.1 eV above 24 simple solids' measured gaps, and started from HSE06 0.3, scattering by 0.2. From r²SCAN, shallow filled d levels left gaps too narrow, by 1.4 eV in CuCl and 0.5 in ZnO, probably partly because our basis is incomplete. The DFT code calculates the quasiparticle levels. Our own scripts extrapolate them in plane waves and k-points, interpolate the corrections onto the crystal's denser bands, and for heavy atoms may estimate spin–orbit coupling from its effect in r²SCAN.", "caveats": ["One step of GW depends on its start. From PBE it usually leaves gaps too narrow, most with shallow filled d levels, or where it more than doubles PBE's gap."]}, "notes": ["G₀W₀ from PBE, by the DFT code, on the structure that r²SCAN+rVV10 relaxed in the DFT code, with the screening's full dependence on frequency and without spin–orbit coupling or phonons."], "caution": "Some of these results are doubtful; see the notes after them.", "values": {"band_gap_by_G₀W₀_from_PBE_in_eV": 2.96, "least_direct_gap_by_G₀W₀_from_PBE_in_eV": 3.02, "excess_of_the_least_direct_gap_over_the_band_gap_by_G₀W₀_from_PBE_in_eV": 0.07}, "structure": {"cell": {"a": 7.156, "c": 20.419}, "sites": [["As", "6c", 0, 0, 0.1824], ["I", "18f", 0.0055, 0.3251, 0.7495]], "relaxed_in": "r²SCAN+rVV10", "starting_structure": "a measured one from the Crystallography Open Database"}, "notes_on_the_results": {"notes": ["Band gap by G₀W₀: 2.96 eV, indirect, from a point near k = (0.17, −0.07, 0.87) to a point near k = (0, 0, 0.67). At their nearest, the two edges' k-points lie 0.17 Å⁻¹ apart. The least direct gap is 3.02 eV, at a point near k = (0.03, 0, 0.83). Here k is in the reciprocal axes of the conventional cell.", "In PBE, G₀W₀'s two edge states lie 2.12 eV apart. With bare exact exchange in place of PBE's exchange and correlation they would lie 7.9 eV apart, so screening takes back 4.9 eV. The quasiparticles' weights Z are 0.74 at the top and 0.75 at the bottom.", "Convergence: 16 k-points, with the screening and the empty bands cut off at 100 eV, give an unconverged 2.97 eV. Extrapolating the mesh, from 8 and 16 points, changes that by −0.01 eV. Extrapolating the basis, by runs with harder PAW files and cutoffs of up to 260 eV on a coarser mesh, and by a remainder that is fitted to higher cutoffs in small cells, changes it by 0.00 eV. An edge lies between the mesh's points, where the correction is interpolated. The numerical error is about ±0.06 eV, mostly from the basis.", "Spin–orbit coupling narrows r²SCAN's gap by 0.34 eV."], "on_the_method": {"caveats": ["An edge lies between the mesh's points, where the correction is interpolated. The numerical error is about ±0.06 eV, mostly from the basis."], "uncertainty_of_the_calculation": {"band gap": "0.06 eV"}}}, "run_times": {"this_calculation": ["G₀W₀@PBE quasiparticle energies with their ground state, 3 runs (8 atoms): from 1.7 min (4 k-points, 751 bands, 100 eV screening cutoff) to 5.2 min (2×2×2 k-mesh, 751 bands, 100 eV screening cutoff) on 4 vCPUs (Intel Xeon), summing to 9.6 min.", "G₀W₀@PBE quasiparticle energies with their ground state, 2 runs (8 atoms): 77 s (16 k-points, 751 bands, 100 eV screening cutoff) and 92 s (4 k-points, 1,519 bands, 165 eV screening cutoff) on 16 vCPUs (AMD EPYC).", "G₀W₀@PBE quasiparticle energies with their ground state (8 atoms, 4 k-points, 2,939 bands, 260 eV screening cutoff): 5.7 min on 60 vCPUs (AMD EPYC).", "r²SCAN+rVV10 single point with band energies (8 atoms, 50 k-points, bands at 2 k-points): 18 s on 4 vCPUs (AMD EPYC).", "r²SCAN single point, 2 runs (8 atoms): 6 s (50 k-points) and 14 s (162 k-points) on 4 vCPUs (AMD EPYC).", "r²SCAN single point with band energies, 4 runs (8 atoms, 50 k-points): from 6 s (bands at 3 k-points) to 19 s (bands at 85 k-points) on 4 vCPUs (AMD EPYC), summing to 50 s.", "r²SCAN+SOC single point with band energies (8 atoms, 50 k-points, with a search for the band edges over many further k-points): 2.6 min on 16 vCPUs (AMD EPYC).", "Together these used 7.9 vCPU-hours."]}}